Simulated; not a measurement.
{"formula": "Sc4NiRh3", "space_group": "P4/mmm", "property": "relaxed structure and formation energy", "method": {"name": "r²SCAN", "program": "dft", "known_error": "On alloys and other crystals with few anions or none in our tests, it missed measured formation enthalpies by 0.05 eV per atom and volumes by 1.5% on average. Its competing phases and elements may have used one too. Put on one zero, their energies agreed within 0.13 meV per atom in nine of ten, but about one magnetic run in fifty ended in another state."}, "notes": ["A learned potential took the relaxation's first steps, and DFT finished it. No distortion of lower symmetry was looked for, except any that an order of spins or orbitals brings, so the crystal may be unstable against one.", "The hull is built from a list of measured and predicted phases of these elements, in the same method. Most of those were relaxed by a learned potential and then loosely by DFT, which in a few left the potential's cell as it was.", "In our tests the cohesive energies of 22 transition metals missed by 0.4 eV per atom on average, and a compound carries its elements' errors in proportion.", "The states at the Fermi level are averaged over about 0.1 eV.", "A label such as Sc1 counts that element's sites, in the structure's order.", "The formation energy is relative to hcp Sc (ferromagnetic in r²SCAN, unlike the real metal; the moments lower it by about 40 meV per atom), ferromagnetic fcc Ni and fcc Rh.", "Our list of phases has no other structure of this formula, so none was compared."], "values": {"formation_energy_eV_per_atom": -0.915, "energy_above_hull_meV_per_atom": 7, "cohesive_energy_eV_per_atom": 5.55, "band_gap_eV": 0.0, "states_at_fermi_level_per_eV_per_atom": 0.48, "unenhanced_sommerfeld_coefficient_mJ_per_K2_per_mol_of_atoms": 1.14, "density_g_per_cm3": 6.96, "volume_Å3_per_atom": 16.32, "magnetic_order": "none", "dimensions_of_bonding": 3, "is_polar": false, "nearest_neighbours_Å": {"Sc–Ni": 2.74, "Sc–Rh": 2.77}, "neighbours": {"Sc1": "4 Ni at 2.74 Å, 4 Rh at 2.77 Å and 6 Sc (1 at 3.11, 4 at 3.19 and 1 at 3.24 Å)", "Sc2": "8 Rh at 2.78 Å and 6 Sc (4 at 3.19, 1 at 3.24 and 1 at 3.25 Å)", "Ni": "8 Sc at 2.74 Å, 2 Rh at 3.17 Å and 4 Ni at 3.19 Å", "Rh1": "8 Sc at 2.78 Å and 6 Rh (4 at 3.19 and 2 at 3.25 Å)", "Rh2": "8 Sc (4 at 2.77 and 4 at 2.78 Å), 1 Ni at 3.17 Å and 5 Rh (4 at 3.19 and 1 at 3.25 Å)"}, "lowest_mixture_of_other_formulas": [{"formula": "ScRh", "space_group": "Pm-3m", "share_of_atoms": 0.75, "formation_energy_eV_per_atom": -1.075, "structure_is_from": "the Materials Project"}, {"formula": "ScNi", "space_group": "Pm-3m", "share_of_atoms": 0.25, "formation_energy_eV_per_atom": -0.466, "structure_is_from": "the Materials Project"}], "energy_above_that_mixture_meV_per_atom": 7}, "structure": {"cell": {"a": 3.187, "c": 12.85}, "sites": [["Sc", "2g", 0, 0, 0.1212], ["Sc", "2g", 0, 0, 0.3736], ["Ni", "1c", 0.5, 0.5, 0], ["Rh", "1d", 0.5, 0.5, 0.5], ["Rh", "2h", 0.5, 0.5, 0.2469]], "relaxed_in": "r²SCAN", "before_relaxation": {"source": "a calculated one from the Alexandria database", "space_group": "P4/mmm", "cell": {"a": 3.178, "c": 13.226}, "sites": [["Sc", "2g", 0, 0, 0.1222], ["Sc", "2g", 0, 0, 0.3743], ["Ni", "1c", 0.5, 0.5, 0], ["Rh", "1d", 0.5, 0.5, 0.5], ["Rh", "2h", 0.5, 0.5, 0.2472]]}}, "notes_on_the_results": {"notes": ["The relaxed crystal is itself among the listed phases, one from Alexandria.", "No lower state came from starting with parallel or opposed spins. The first, coarse run had moments, which died in the relaxation."]}, "run_times": {"relaxation_and_ground_state": ["The learned potential PET-OMat, first guess at the structure, which DFT may not use (8 atoms): 20 s on 4 vCPUs (AMD EPYC).", "r²SCAN single point, 9 runs: from 7 s (8 atoms, 256 k-points, light settings) to 37 s (16 atoms, 128 k-points, spin-polarised, light settings) on 4 vCPUs (AMD EPYC), summing to 3.0 min.", "r²SCAN single point (16 atoms, 128 k-points, spin-polarised, light settings): 14 s on 16 vCPUs (AMD EPYC).", "r²SCAN relaxation, 2 runs (8 atoms, 256 k-points, spin-polarised, 5 steps): 11 to 14 s each on 16 vCPUs (AMD EPYC).", "r²SCAN single point with band energies (8 atoms, 324 k-points, bands at 198 k-points): 9 s on 16 vCPUs (AMD EPYC).", "Together these used 26 vCPU-minutes."]}}